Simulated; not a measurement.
{"formula": "Ca3SnO", "space_group": "Pm-3m", "property": "pair of antisites", "of": {"defect": "Ca and Sn on each other's sites", "ends_as": "another defect, in which an exchanged atom lies far from the site that it was given", "charge": 0}, "method": {"name": "r²SCAN supercell, relaxed in a fixed cell", "program": "dft", "known_error": "It wasn't checked against measurement; in seven tests a larger cell changed it by up to 0.34 eV, and may change it by more where the two atoms aren't neighbours or leave their sites."}, "notes": ["Two nearby atoms of unlike elements, from among Ca and Sn, were exchanged in a supercell of 60 atoms that repeats every 11.8 Å, and all atoms were relaxed in the fixed cell.", "Only the neutral defect was calculated, though in a crystal with a gap a charged one may cost less.", "The values leave out spin–orbit coupling.", "The remaining notes are on the crystal's structure and ground state.", "With spin–orbit coupling a gap in r²SCAN is usually too narrow, so it needn't be nearer the real one than the gap without."], "caution": "The crystal's structure or ground state is in some doubt; see the notes after the results.", "values": {"energy_to_exchange_two_nearby_atoms_eV": 7.28}, "structure": {"cell": {"a": 4.817}, "sites": [["Ca", "3c", 0, 0.5, 0.5], ["Sn", "1a", 0, 0, 0], ["O", "1b", 0.5, 0.5, 0.5]], "relaxed_in": "r²SCAN", "starting_structure": "a measured one from the Crystallography Open Database"}, "ground_state": {"method": "r²SCAN", "program": "dft", "energy_above_hull_meV_per_atom": 0, "magnetic_order": "none"}, "notes_on_the_results": {"notes": ["The pair is Ca–Sn (3.41 Å), whose exchange takes 7.28 eV.", "The exchanged Sn ends 1.6 Å from the site that it was given, so the energy is that of what the swap turns into, and not of a plain pair of antisites. The distances that shorten by 0.4 Å or more, to under 3.6 Å, are 1 Ca–Sn from 3.41 to 2.77 Å, 2 Ca–Sn from 3.41 to 2.95 Å, 1 Ca–Sn from 4.82 to 3.21 Å and 1 Sn–Sn from 3.41 to 2.96 Å. One Sn atom moves by 1.6 Å.", "The crystal's gap in r²SCAN is 0.14 eV, and the swap leaves no level deep in it, and no free electrons or holes.", "A learned potential (PET-OMat) gave DFT its first guess, and found no other low minimum by pushing the atoms around this pair, leaving aside any in which it goes back.", "The remaining notes are on the crystal's structure and ground state.", "In r²SCAN, a gap as narrow as this crystal's is often half the real one, or less."]}, "run_times": {"this_property": ["The learned potential PET-OMat, relaxations of a supercell with an antisite pair (60 atoms, 1 defect position): 21 s on 16 vCPUs (Intel Xeon).", "r²SCAN relaxation in a fixed cell, 2 runs (60 atoms, 8 k-points): 2.2 min (4 steps) and 5.4 min (18 steps) on 16 vCPUs (AMD EPYC).", "r²SCAN single point, 3 runs (60 atoms): from 3.3 min to 4.0 min (both of those: 8 k-points, spin-polarised) on 16 vCPUs (AMD EPYC), summing to 11 min.", "r²SCAN single point, 2 runs (5 atoms): 4 s (432 k-points) and 4 s (96 k-points) on 4 vCPUs (Intel Xeon).", "Together these used 5.1 vCPU-hours.", "Its runs, timed or not, include those on the perfect crystal."]}}